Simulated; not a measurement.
{"material": "amorphous In₆₁Ga₃₉ oxide", "nominal_atomic_percent": {"Ga": 15.6, "In": 24.4, "O": 60.0}, "how_its_cells_were_made": "The learned potential PET-MAD-S 1.6 cooled 6 melts of about 100 atoms (starting temperature 3300 to 3600 K) at 72 to 240 K/ps, with its pressure corrected to DFT's, to 45% of their starting temperature, and then to 300 K in a few ps. VASP, in r²SCAN+rVV10 without spin, then relaxed each glass's atoms and volume at 0 K. Springs kept the hot anions from pairing. So fast a quench leaves more disorder than a real glass has, and the composition may really crystallise or unmix.", "cell": "Number 4 of 6. One cell's values scatter about the glass's.", "atoms_in_the_cell": {"Ga": 15, "In": 25, "O": 60}, "structure": {"method": "A learned potential's quench, last relaxed in r²SCAN+rVV10 by our DFT code.", "cubic_cell_side_angstrom": 10.876, "positions_angstrom": {"Ga": [[8.34, 1.93, 6.7], [6.01, 4.71, 0.23], [4.49, 10.82, 2.58], [3.66, 5.87, 2.19], [5.87, 7.28, 7.75], [0.6, 5.97, 8.78], [4.1, 4.23, 8.54], [1.2, 10.16, 3.2], [6.52, 4.67, 6.77], [10.07, 1.95, 4.02], [1.15, 7.64, 5.37], [3.45, 2.86, 0.77], [1.06, 9.69, 10.6], [5.99, 10.13, 7.32], [0.56, 4.49, 0.46]], "In": [[4.96, 3.02, 3.54], [6.24, 1.99, 9.27], [3.38, 0.63, 5.39], [9.95, 5.16, 5.8], [8.86, 7.89, 7.89], [1.4, 4.15, 3.54], [7.12, 0.07, 4.4], [8.96, 4.08, 8.93], [3.38, 5.33, 5.71], [7.87, 2.07, 1.54], [6.01, 8.05, 1.96], [5.64, 9.32, 10.14], [10.38, 10.41, 5.97], [1.02, 2.91, 6.94], [8.87, 7.77, 4.17], [4.85, 7.98, 4.73], [8.86, 9.83, 1.06], [8.54, 6.57, 0.32], [2.83, 8.77, 7.56], [0.12, 1.65, 0.72], [3.1, 6.92, 10.21], [9.76, 0.41, 9.05], [7.13, 5.2, 3.52], [2.99, 0.8, 8.9], [0.45, 7.27, 1.89]], "O": [[4.93, 9.83, 1.07], [4.53, 7.95, 8.94], [8.51, 1.69, 4.85], [2.95, 10.4, 3.65], [4.23, 6.17, 3.87], [0.9, 0.8, 9.82], [1.83, 5.66, 2.19], [4.05, 1.63, 1.96], [9.76, 6.54, 9.27], [10.35, 3.35, 10.35], [0.7, 10.57, 1.48], [8.23, 1.99, 8.63], [0.39, 0.55, 4.3], [10.21, 5.63, 1.2], [7.44, 6.32, 7.35], [9.38, 9.84, 7.64], [6.77, 5.89, 1.49], [3.07, 7.53, 5.81], [3.66, 2.58, 9.82], [10.12, 9.43, 10.25], [1.61, 3.13, 1.36], [5.9, 4.4, 5.06], [1.88, 7.14, 8.36], [5.55, 9.52, 3.55], [6.38, 2.85, 0.22], [3.1, 3.45, 4.49], [6.92, 3.25, 2.88], [8.82, 9.71, 4.73], [4.39, 4.24, 1.65], [2.33, 1.36, 6.99], [5.3, 0.21, 9.01], [9.89, 2.49, 2.31], [4.55, 5.22, 10.02], [6.96, 0.57, 6.53], [2.58, 9.75, 9.45], [0.1, 3.32, 4.96], [1.66, 5.27, 10.13], [5.98, 8.49, 6.32], [1.24, 9.33, 6.23], [7.32, 8.44, 0.35], [7.63, 0.15, 2.34], [1.6, 8.04, 0.41], [4.88, 5.74, 7.21], [6.82, 7.29, 3.8], [8.3, 3.87, 6.77], [4.25, 7.19, 1.12], [9.33, 8.03, 2.05], [5.63, 3.37, 7.88], [10.25, 1.48, 7.07], [0.75, 8.39, 3.66], [9.0, 0.89, 0.14], [1.2, 5.74, 5.1], [7.54, 5.1, 10.02], [10.75, 4.57, 7.7], [6.96, 8.89, 8.53], [2.66, 4.2, 7.39], [10.07, 7.32, 6.08], [9.09, 5.66, 4.02], [5.13, 1.07, 4.3], [4.13, 10.28, 6.87]]}}, "density": {"method": "The volume that VASP's r²SCAN+rVV10 gave after the learned potential's quench.", "known_error": "It was 4% from the measured density (root mean square) in 45 oxide glasses and dense films.", "g_per_cm3": 6.29}, "thermal_conductivity": {"method": "Calculated by the harmonic theory of Allen and Feldman, in r²SCAN+rVV10 without spin, by our plane-wave PAW DFT code. That relaxed the cell's atoms again at its volume, to 0.003 eV/Å, and found its force constants by perturbation theory, at 500 eV and Γ. They were interpolated to 4×4×4 wavevectors, with the long-ranged forces of the Born charges. A mode's diffusivity sums its couplings to the others by the heat flux, and we gave that sum's delta function a Gaussian's standard deviation of 1 meV, which is four spacings of the lower half of the modes. The modes have Bose–Einstein statistics, and the structure is frozen at every temperature. Anharmonicity, the long free paths of sound waves, any electrons' heat and a film's interfaces are left out.", "known_error": "It usually reads low, and it failed its check on films. For about 55 bulk oxide glasses at room temperature, it gave a median 0.8 of the measured value, and 0.65 to 1.1 for eight in ten. About a quarter of those were measured as diffusivities, which we multiplied by our own heat capacities. For 19 oxide and nitride films the median was 0.8 too, but that range was 0.5 to 1.6, and it predicted the changes between one laboratory's films no better than assuming none. In–Zn and In–Ga–Zn oxides read 0.45 to 0.75, and no oxide of Hf or Zr could be checked. Other temperatures are nearly unchecked, and the cold values can be much lower still, as Si₃N₄'s was at 100 K.", "at_300_k_w_per_m_k": 0.813, "along_x_y_and_z_at_300_k_w_per_m_k": [0.756, 0.85, 0.833], "by_temperature_w_per_m_k": {"100 K": 0.464, "150 K": 0.607, "200 K": 0.703, "250 K": 0.768, "300 K": 0.813, "400 K": 0.867, "500 K": 0.896, "600 K": 0.913}}, "dielectric_response": {"method": "Perturbation theory in r²SCAN+rVV10 by our DFT code, on a shifted 2×2×2 mesh, with the ions' part from the harmonic modes at Γ. One soft mode can dominate that part in a cell.", "known_error": "These weren't themselves checked against measurements. In 356 oxide cells both constants were a median 2% above those of a method in VASP, whose static constant erred by about 25% against measured oxides. That one was 1.6 to 1.8 times too high for five of nine films with much La or Zr, and only 0.4 to 0.6 of the four highest measured constants, those of Nb₂O₅, SrTa₂O₆, LaLuO₃ and a bismuth borate.", "electronic_dielectric_constant": 4.21, "static_dielectric_constant": 14.7, "mean_born_charges_e": {"Ga": 2.97, "In": 3.25, "O": -2.1}}, "notes_on_the_results": {"remarks": ["1 of the 6 melts showed Bragg peaks at first, and ended amorphous only when cooled again, faster."]}, "run_times": ["r²SCAN+rVV10 relaxation, perturbation theory with a field and Allen–Feldman sums in our DFT code (100 atoms): 641 s on 16 vCPUs (AMD EPYC)."]}